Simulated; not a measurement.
{"formula": "LiAcOTe", "space_group": "P4/nmm", "property": "spin–orbit splittings at the band edges", "method": {"name": "r²SCAN with spin–orbit coupling", "program": "dft", "known_error": "In our tests on 11 semiconductors with no atom heavier than tellurium, r²SCAN's split-off energies were typically 5% under the measured ones (in Carrier and Wei, arXiv:cond-mat/0403409), while its gaps are usually too narrow, and its spin splittings have had only one test against measurement (Sakano et al., arXiv:1205.3005)."}, "notes": ["The bands, and so the gap, were made self-consistent with spin–orbit coupling, with no atom moved.", "The crystal has an inversion, which with time reversal keeps every level twofold, so no band's spins are split.", "The remaining notes are on the crystal's structure and ground state.", "The gap in r²SCAN is typically 20 to 30% too narrow, by our tests.", "With spin–orbit coupling a gap in r²SCAN is usually too narrow, so it needn't be nearer the real one than the gap without."], "caution": "Some of these results are doubtful; see the notes after them.", "structure": {"origin_choice": 2, "cell": {"a": 4.345, "c": 9.855}, "sites": [["Li", "2a", 0.75, 0.25, 0], ["Ac", "2c", 0.25, 0.25, 0.3757], ["O", "2b", 0.75, 0.25, 0.5], ["Te", "2c", 0.25, 0.25, 0.8257]], "relaxed_in": "r²SCAN", "starting_structure": "a calculated one from the Alexandria database"}, "values": {"r²SCAN_gap_without_the_coupling_eV": 2.86, "r²SCAN_gap_with_the_coupling_eV": 2.56, "valence_top_at": "Γ", "conduction_bottom_at": "Γ", "valence_spin_splitting_meV": 0, "valence_spin_splitting_coefficient_α_eV_Å": 0, "conduction_spin_splitting_meV": 0, "conduction_spin_splitting_coefficient_α_eV_Å": 0}, "ground_state": {"method": "r²SCAN", "program": "dft", "energy_above_hull_meV_per_atom": 0, "magnetic_order": "none"}, "notes_on_the_results": {"notes": ["Without the coupling, the valence edge at Γ has three levels within 384 meV. With it, the second pair of levels there lies 260 meV lower than the first, and the third 873 meV lower. The closest fit to one threefold level has a split-off energy of 665 meV. That doesn't count as a value, since levels so far apart may be unrelated, and fit by chance.", "Without the coupling, the conduction edge isn't a threefold level that lies clear of the other bands, so it gets no split-off energy."]}, "run_times": {"this_property": ["r²SCAN+SOC single point with band energies (8 atoms, 64 k-points, with a search for the band edges over many further k-points): 59 s on 16 vCPUs (AMD EPYC)."]}}